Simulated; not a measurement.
{"property": "capture of carriers at a defect's level", "host": "wurtzite AlN", "formula": "AlN", "space_group": "P6_3mc", "defect": "Be on a site of Al next to Ca on a site of Al", "symbol": "Be_Al–Ca_Al", "level": "(0/-1)", "series": ["Capture at the levels of Be_Al–Ca_Al in wurtzite AlN", "Capture at the (0/-1) level of Be_Al in wurtzite AlN, alone and with a neighbouring defect", "Capture at the (0/-1) level of Ca_Al in wurtzite AlN, alone and with a neighbouring defect"], "method": "Every value is calculated by DFT, and not measured, in our plane-wave PAW DFT code. Each is under its method's name: the screened hybrid HSE06; DD-r²SCAN, which is r²SCAN with a share of 1/ε∞ = 0.236 of unscreened exact exchange; the middle-range hybrid HISS; or plain r²SCAN, whose gap is too narrow. The cell has 160 sites, on r²SCAN's lattice, with one mean-value k-point and smooth cutoffs centred on 480 eV (HSE06 and HISS) and 510 eV (DD-r²SCAN and r²SCAN). Each charge's start came from a search of many sites, shapes and spins in r²SCAN and HSE06, on an earlier build. HSE06 relaxed those starts. To find two states that a downhill path joins, one charge's structure is then given the other charge and relaxed. Each method relaxed both states at those spins, and followed each along the line through the minima, with closed shells kept unpolarised. Lower electronic states were searched for at both minima's structures, and not at the other points. The points take a looser SCF tolerance than the default, which moved a test's energy by under 0.2 meV. Where the carrier leaves its orbital on the defect, the difference of the two curves is extended as a straight line. Levels have Kumagai and Oba's correction (Phys. Rev. B 89, 195205), and count from that method's own band edges. The ions beyond the cell are added, as a second vibration that a point charge displaces, to the relaxation energies, Huang–Rhys factors, light, barriers and cross-sections. Cross-sections follow Alkauskas, Yan and Van de Walle (Phys. Rev. B 90, 075202), on each method's anharmonic curves. All take HSE06's electron–phonon coupling with the bands within 26 meV of the edge, uncorrected for the cell's charge, and a point charge's Sommerfeld factor at HSE06's harmonic mean mass. That analysis is by our own code. There is no spin–orbit coupling, dispersion term, vibrational entropy or narrowing of the gap by vibrations.", "lab_check": {"result": "This kind missed most of the marks that were set before it was compared with measurements. Only its levels passed. The figures are HSE06's, mostly for Si, Ge and GaN, and no gate oxide or silicon nitride was checked.", "levels": "Passed in HSE06 and DD-r²SCAN, and missed in the other two. 55 of 57 were found, and missed by 0.13 eV on average (10% of the gap), and by up to 0.67. DD-r²SCAN's missed by 0.13, HISS's by 0.18 and r²SCAN's by 0.28. Differences within a host missed by 0.14 eV, which is 90% of their mean size, though those over 0.2 eV had the right sign in 93% of pairs. The only three in oxides (Ga₂O₃ and ZnO) were all about 0.4 eV too shallow (34 to 71% of their depth). HSE06's gaps of GaN and AlN are 8% too narrow, and the other hybrids' 5 to 16% too wide. Oxides' gaps may be further off.", "relaxation_energies": "Missed. 20 were too large by 0.17 eV on average (53% of the measured mean), as an offset and not a factor, and the other hybrids' were larger still. In GaN about 0.07 eV of that comes from how the measured ones are defined. Changes within a host were good to 28%, and those over 0.1 eV had the right sign in 96% of pairs. Ten phonon energies were 37% too low, largely as they leave out the ions beyond the cell.", "light": "Missed. All 16 energies were too low, by 0.45 eV on average (17%; DD-r²SCAN's missed by 12% and HISS's by 11%) and by up to 1.3 in ZnO, though changes over 0.2 eV within a host all had the right sign. Ten widths in GaN were within 11% on average, but their order was unreliable.", "cross_sections": "Missed badly. 30 of 44 got a value. The 16 that release under three times their relaxation energy were off by a median factor of 10, and by up to 10⁵. The other 14 were off by a median factor of about 6,000, and by up to 10¹⁰ or more, nearly all too low, as were all 7 at attractive centres.", "barriers": "Missed. The cross-sections' own had a value for only 11, which missed by 0.02 eV on average, or as much as their size. Of the 16 classical barriers on the curves, 8 were under 0.1 eV, and the rest were 0.12 to 2.3 eV. So a high barrier or a small cross-section here doesn't show that the real capture is slow."}, "known_error": "A random sample, of 69 levels of 25 defects, was repeated in HSE06 in a cell about twice as large, at one k-point. In gaps over 2 eV the levels moved by 0.3% of the gap on average, the relaxation energies by 1.5% of their mean and the barriers by 5% of theirs. In narrower gaps those were 1.3%, 7% and 27%, the last mostly in a few cases. Cross-sections typically moved under twofold, but at worst by over 10⁵ (in Ge). By the later, fuller set of those repeats, about one in nine distances between the minima, and one in seven Huang–Rhys factors, moved by 10% or more. Searching 26 crossings in all coordinates changed their barriers by about 20% of their mean, and lowered 5 by over 0.1 eV. In a small cell, VASP's HSE06 repeated 172 sums of the two relaxation energies to 0.3% of their mean in the wider gaps, and to 0.5% in the narrower. In one more it ended in another electronic state, and was 55% higher. A barrier that rests on an extended curve is rough. Searching 61 defects again, with three times the random moves, found a lower state at 7 of their 183 stable charges (4%).", "definitions": "Q is the mass-weighted distance along the straight line from the higher charge's minimum (x = 0) to the lower's (x = 1). A charge's relaxation energy is its energy at the other's structure above its own minimum. Its phonon energy is from the cell's curvature along Q about that minimum, and its Huang–Rhys factor counts the phonons in its relaxation. A barrier on the curves is the least classical energy at which the two states meet, with the carrier at its band's edge. Tunnelling or a crossing off the line can make a real activation energy far lower, and a repulsive centre's field adds to it. Marcus's is (released − λ)²/4λ, for the mean relaxation energy λ, where the two are within twofold. A capture is inverted if it releases more than the final charge's relaxation energy. Light's energies are vertical ones, between the level and that band's edge. They're given where they lie in the gap and both charges keep the carrier on the defect, and don't show that it glows. A width is at half height, for a Gaussian. It takes one vibration along the line for all those in the cell, and so is narrower than they would give wherever soft and stiff ones both take part. A cross-section is for direct capture by many phonons alone, into one final structure, and is the coefficient over √(3kT/m), with the density-of-states mass. It leaves out capture through excited or hydrogen-like states, other vibrations, Auger capture and light, so a real one can be far larger. The carrier is taken to be in its band, though many oxides trap holes by themselves. A host's atom between the sites, with an empty site beside it, has sometimes just swung aside by about 1 Å, with its bonds whole. A small v is a vacancy.", "notes_with_values_in_HSE06_unless_they_name_another_method": ["Some of these results are doubtful; see the notes after them."], "band_gap_eV": {"HSE06": 5.59, "DD-r²SCAN": 6.65, "HISS": 6.62, "r²SCAN": 4.91}, "level_above_valence_band_eV": {"HSE06": 1.09, "DD-r²SCAN": 1.3, "HISS": 1.4, "r²SCAN": 0.3}, "distance_between_the_minima_u½Å": {"HSE06": 3.66, "DD-r²SCAN": 3.72, "HISS": 3.9, "r²SCAN": 3.43}, "longest_move_of_an_atom_Å": {"HSE06": 0.65, "DD-r²SCAN": 0.65, "HISS": 0.69, "r²SCAN": 0.59}, "part_of_each_relaxation_energy_from_ions_beyond_the_cell_eV": 0.2, "states": [{"charge": 0, "net_spin_μB": 0, "structure_in_HSE06": "One Be lies on a 4-fold site of Al, with 4 N at 1.72 to 1.75 Å. One Ca lies 0.34 Å from a 4-fold site of Al, with 5 N at 2.20 to 2.84 Å. Those two atoms are 2.90 Å apart. Of the host's other atoms, these have drawn together: N–N from 3.11 to 1.62 Å. Of the host's other atoms, these have drawn apart: N–Al from 1.89 to 2.71 Å.", "relaxation_energy_eV": {"HSE06": 1.41, "DD-r²SCAN": 1.53, "HISS": 1.99, "r²SCAN": 0.58}, "phonon_energy_meV": {"HSE06": 64, "DD-r²SCAN": 63, "HISS": 70, "r²SCAN": 54}, "Huang_Rhys_factor": {"HSE06": 21.0, "DD-r²SCAN": 23.0, "HISS": 27.0, "r²SCAN": 8.8}}, {"charge": -1, "net_spin_μB": 1, "structure_in_HSE06": "One Be lies on a 4-fold site of Al, with 4 N at 1.79 to 1.82 Å. One Ca lies on a 4-fold site of Al, with 5 N at 2.18 to 2.92 Å. Those two atoms are 3.05 Å apart.", "relaxation_energy_eV": {"HSE06": 3.66, "DD-r²SCAN": 3.94, "HISS": 4.11, "r²SCAN": 3.53}, "phonon_energy_meV": {"HSE06": 66, "DD-r²SCAN": 68, "HISS": 71, "r²SCAN": 63}, "Huang_Rhys_factor": {"HSE06": 54.0, "DD-r²SCAN": 57.0, "HISS": 57.0, "r²SCAN": 55.0}}], "electron_capture": {"reaction": "Be_Al–Ca_Al(0) + e⁻ → Be_Al–Ca_Al(-1)", "centre": "neutral", "energy_released_eV": {"HSE06": 4.51, "DD-r²SCAN": 5.35, "HISS": 5.22, "r²SCAN": 4.61}, "barrier_on_the_curves_eV": {"HISS": "not found, as the level stops moving"}, "emitted_light_eV": {"HSE06": 0.85, "DD-r²SCAN": 1.41, "HISS": 1.11, "r²SCAN": 1.08}, "its_width_at_0_K_eV": {"HSE06": 0.61, "DD-r²SCAN": 0.68, "HISS": 0.57, "r²SCAN": 0.78}, "doubts_on_the_cross_section": "In HSE06, DD-r²SCAN and r²SCAN the curves cross close to the minimum at which the coupling was taken, where a coupling that is linear in the move vanishes, so the cross-section may be off tenfold or more, mostly by being too small.", "direct_multiphonon_cross_section_at_300_K_cm²": {"HSE06": 9.8e-17, "DD-r²SCAN": 3.3e-19, "r²SCAN": 8.2e-17}, "its_range_among_the_hybrids_in_decades": 2.5, "in_HSE06": {"coupling_eV_per_u½Å": 0.29, "coupling_taken_at": "Be_Al–Ca_Al(0)", "Sommerfeld_factor_at_300_K": 1.0, "coefficient_at_300_K_cm³_per_s": 2.1e-09, "cross_section_cm²": {"150 K": 1.1e-16, "450 K": 1.2e-16}, "its_activation_energy_near_300_K_eV": 0.01}}, "hole_capture": {"reaction": "Be_Al–Ca_Al(-1) + h⁺ → Be_Al–Ca_Al(0)", "centre": "attractive", "energy_released_eV": {"HSE06": 1.09, "DD-r²SCAN": 1.3, "HISS": 1.4, "r²SCAN": 0.3}, "barrier_on_the_curves_eV": {"HSE06": 0.09, "DD-r²SCAN": 0.05, "r²SCAN": 0.09}, "absorbed_light_that_frees_the_carrier_eV": {"HSE06": 4.74, "DD-r²SCAN": 5.24, "HISS": 5.51, "r²SCAN": 3.83}, "doubts_on_the_cross_section": "A value over 2.7e-14 cm² passes what s-wave scattering allows at 300 K, so it only shows that the capture is very fast.", "direct_multiphonon_cross_section_at_300_K_cm²": {"HSE06": 4.6e-14, "DD-r²SCAN": 2.4e-13, "HISS": 5.4e-16, "r²SCAN": 1.3e-14}, "its_range_among_the_hybrids_in_decades": 2.6, "in_HSE06": {"coupling_eV_per_u½Å": 0.023, "coupling_taken_at": "Be_Al–Ca_Al(0)", "Sommerfeld_factor_at_300_K": 16.0, "coefficient_at_300_K_cm³_per_s": 4.3e-07, "cross_section_cm²": {"150 K": 6.9e-14, "450 K": 4.6e-14}, "its_activation_energy_near_300_K_eV": 0.0}}, "agreement_between_methods": {"the_level_lies": {"in the gap's lower half": "HSE06, DD-r²SCAN, HISS and r²SCAN"}, "the_lower_barrier_on_the_curves_is": {"the hole's": "HSE06, DD-r²SCAN and r²SCAN"}, "the_electron's_capture_is": {"inverted": "HSE06, DD-r²SCAN, HISS and r²SCAN"}, "the_hole's_capture_is": {"not inverted": "HSE06, DD-r²SCAN, HISS and r²SCAN"}, "range_of_λ_among_the_hybrids_as_percent_of_its_mean": 19}, "atoms_in_HSE06": {"orbital_that_takes_the_carrier": "By Löwdin's projections at x = 0.5 and one k-point, which can make like atoms differ, it has 44% on N1 (mostly p) and 30% on N4 (mostly p), and 1% on the half of the atoms that is furthest from the defect.", "bonds_and_near_distances_that_change_most_Å_from_0_to_-1": ["N4–N1 1.617 → 2.623", "N4–Al3 2.711 → 1.876", "Ca1–N1 2.400 → 2.209", "N2–Be1 1.729 → 1.819", "Al2–N1 1.987 → 1.901", "Al1–N1 2.007 → 1.925"], "columns": "atom | place at x = 0, in Å from the defect's middle | move to x = 1, in Å | moments at x = 0 and 1, in μB | Bader charges likewise", "nearest_atoms": ["Be1 | 1.44 0.15 0.14 | 0.05 -0.17 -0.10 | 0.00 0.01 | 1.70 1.71", "Ca1 | -1.44 -0.15 -0.14 | -0.13 0.08 0.05 | 0.00 0.07 | 1.46 1.45", "N1 | 0.68 -1.12 -0.74 | -0.39 0.02 0.02 | 0.00 0.65 | -1.63 -1.78", "N2 | 1.37 1.73 -0.57 | 0.00 -0.03 -0.01 | 0.00 0.00 | -2.48 -2.47", "N3 | 1.37 -0.01 1.87 | 0.00 -0.04 -0.02 | 0.00 0.00 | -2.48 -2.48", "N4 | 2.29 -1.10 -0.72 | 0.61 0.18 0.14 | 0.00 0.10 | -1.68 -2.40", "N5 | -1.72 1.97 -0.66 | -0.01 0.05 -0.03 | 0.00 0.01 | -2.39 -2.39", "N6 | -3.44 -1.03 -0.66 | -0.03 -0.02 -0.01 | 0.00 0.01 | -2.40 -2.40", "N7 | -1.71 -0.05 2.09 | -0.01 0.00 0.04 | 0.00 0.00 | -2.40 -2.40", "Al1 | -0.01 -0.97 -2.62 | -0.07 0.00 0.02 | 0.00 0.03 | 2.46 2.47", "Al2 | -0.01 -2.83 0.00 | -0.09 0.01 0.01 | 0.00 0.02 | 2.46 2.47", "Al3 | 4.60 0.09 0.06 | -0.15 -0.12 -0.07 | 0.00 0.01 | 2.43 2.48"]}, "curves_in_HSE06": {"columns": "x | Q in u½Å | the cell's energy in eV above its own minimum, of Be_Al–Ca_Al(0) | of Be_Al–Ca_Al(-1). Brackets mark a point that the curve leaves out, as one charge's electrons are changing their state there or before it, and a dash one that wasn't obtained.", "points": ["-0.44 | -1.60 | 2.685 | (6.861)", "-0.36 | -1.30 | 1.466 | 5.614", "-0.26 | -0.95 | 0.633 | 4.710", "-0.19 | -0.70 | 0.300 | 4.290", "0.00 | 0.00 | 0.000 | 3.458", "0.17 | 0.61 | 0.124 | 2.655", "0.33 | 1.22 | 0.384 | 1.802", "0.50 | 1.83 | 0.674 | 1.081", "0.67 | 2.44 | 0.917 | 0.530", "0.83 | 3.05 | 1.072 | 0.153", "1.00 | 3.66 | 1.213 | 0.000", "1.17 | 4.27 | 1.560 | 0.221", "1.27 | 4.64 | 2.007 | 0.641", "1.37 | 5.03 | 2.824 | 1.451", "1.47 | 5.39 | 4.028 | 2.662"]}, "host_crystal": {"primitive_cell_Å": ["3.1071 0.0000 0.0000", "-1.5536 2.6908 0.0000", "0.0000 0.0000 4.9789"], "supercell_matrix": [[-4, 0, 0], [1, -2, 2], [2, 5, 0]], "nearest_image_Å": 12.4, "means_over_directions_in_r²SCAN": {"optical_permittivity": 4.24, "static_permittivity": 8.23, "mean_longitudinal_optical_phonon_meV": 113}, "masses_of_one_band_and_valley_in_HSE06": {"electron": {"density_of_states": 0.3, "harmonic_mean": 0.3}, "hole": {"density_of_states": 1.6, "harmonic_mean": 0.64}}}, "notes_on_the_results": {"notes_with_values_in_HSE06_unless_they_name_another_method": ["In r²SCAN the search's lowest Be_Al–Ca_Al(0) had a net spin of 2 μB, but that method's values here are at HSE06's spin.", "In HSE06, DD-r²SCAN and r²SCAN the carrier moves to other atoms on the way to the conduction band, and the curves follow it. Its first orbital might give a lower barrier.", "In HSE06, DD-r²SCAN and HISS an atom moves by over 0.6 Å, so one straight vibration describes the change only roughly.", "In HISS the level stops moving along the line before it reaches the conduction band. An excited state, which an extended curve may follow, or other motions could still take it there, so this doesn't show that electrons are captured slowly.", "In HISS the carrier moves to other atoms on the way to the conduction band, and the curves follow it. Its first orbital might still reach the band."]}, "run_times": ["HSE06 relaxation and search for lower electronic states in our DFT code, 3 runs (160 atoms): 20 to 24 s each on one H100.", "HSE06 in our DFT code: both charges' relaxations, the points of both curves, and the searches for lower electronic states (160 atoms): 147 s on one H100.", "HSE06 relaxation of the perfect supercell, and band edges in the primitive cell, in our DFT code (160 atoms): 16 s on one H200.", "HSE06 electron–phonon couplings with the band edges in our DFT code (160 atoms): 38 s on one H100.", "DD-r²SCAN in our DFT code: both charges' relaxations, the points of both curves, and the searches for lower electronic states (160 atoms): 287 s on one H100.", "DD-r²SCAN relaxation of the perfect supercell, and band edges in the primitive cell, in our DFT code (160 atoms): 17 s on one H200.", "HISS in our DFT code: both charges' relaxations, the points of both curves, and the searches for lower electronic states (160 atoms): 212 s on one H100.", "HISS relaxation of the perfect supercell, and band edges in the primitive cell, in our DFT code (160 atoms): 34 s on one H200.", "r²SCAN in our DFT code: both charges' relaxations, the points of both curves, and the searches for lower electronic states (160 atoms): 534 s on 32 vCPUs (Intel Xeon 6975P-C).", "r²SCAN relaxation of the perfect supercell, and band edges in the primitive cell, in our DFT code (160 atoms): 12 s on one H200."]}